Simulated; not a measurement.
{"formula": "CuTeSeCl", "space_group": "P2_1/c", "property": "refractive index and optical absorption", "method": {"name": "r²SCAN+rVV10 by independent particles, moved to HSE06's gap, without excitons, local fields, phonons or spin–orbit coupling", "program": "dft", "known_error": "In our tests on 54 crystals with direct gaps over 1.2 eV, it missed the refractive index measured below the gap by 3% on average, while Abbe numbers were about a quarter too high, and absorption near the edge was often only half the measured."}, "notes": ["Local fields would lower the index and the absorption most for light polarised perpendicular to its layers. In our tests on four layered semiconductors, that index less the one within the layers was 0.2 to 0.6 too high, so a large birefringence may be half the real one, and a small one many times too small or of the wrong sign. If p, d or f levels of Te form a band edge, spin–orbit coupling mixes them, which can brighten a weak or forbidden transition, though not one that parity forbids, and can shrink the spread between polarisations.", "The onsets share the error of HSE06's gap. In our tests on 80 compounds of Cu or Ag, HSE06 missed the measured gap by 0.35 eV on average, and was usually too narrow.", "Coordinates of k are in the reciprocal axes of the conventional cell.", "The remaining notes are on the crystal's structure and ground state.", "r²SCAN+rVV10 puts Cu's and Ag's filled d levels too high, so such a compound's gap is typically 0.6 to 1.1 eV too narrow, and can close."], "caution": "Some of these results are doubtful; see the notes after them.", "values": {"refractive_index_at_long_wavelengths": 2.77, "electronic_permittivity": 7.66, "refractive_index_at_589_nm": 3.47, "refractive_index_at_589_nm_by_polarisation": {"along b": 3.19, "at 14° from c": 3.26, "at 14° from a": 3.9}, "birefringence_at_long_wavelengths": 0.302, "birefringence_at_589_nm": 0.711, "abbe_number": null, "onset_of_direct_absorption_at_1_per_μm_eV": 1.94, "onset_above_band_gap_eV": 0.19, "onset_of_direct_absorption_at_10_per_μm_eV": 2.22, "direct_absorption_at_589_nm_per_μm": 4.2, "efficiency_of_an_ideal_solar_cell_0.5_μm_thick_by_direct_absorption_percent": 21.4}, "structure": {"cell": {"a": 7.953, "b": 4.825, "c": 11.711, "beta": 117.33}, "sites": [["Cu", "4e", 0.1786, 0.146, 0.2472], ["Te", "4e", 0.2751, -0.005, 0.6354], ["Se", "4e", 0.4192, 0.695, 0.8485], ["Cl", "4e", 0.0845, 0.1259, 0.8815]], "relaxed_in": "r²SCAN+rVV10", "starting_structure": "a calculated one from the Open Quantum Materials Database"}, "ground_state": {"method": "r²SCAN+rVV10", "program": "dft", "energy_above_hull_meV_per_atom": 0, "magnetic_order": "none"}, "notes_on_the_results": {"notes": ["Every transition is moved up by 0.84 eV, which makes the least direct gap 1.88 eV, as in HSE06. The band gap in HSE06 is 1.75 eV, and without phonons nothing is absorbed between the two.", "The transition across r²SCAN+rVV10's least direct gap, at a point near k = (0.43, 0, −0.45), is weak: its Kane energy 2|p|²/m is 0.12 eV, as a mean over polarisations. The first transition at that point whose mean Kane energy is 1 eV or more lies 2.09 eV higher.", "Some polarisation reaches 1 per μm at 1.90 eV, and at 1.99 eV all of them do, a spread of 0.09 eV. The first polarisation lies along b and the last nearly perpendicular to the ab plane, 90° apart.", "Up to 9 eV, the mean ε₂, smoothed, has peaks of 7.9 at 3.2 eV, 6.4 at 4.0 eV and 7.4 at 5.4 eV.", "Light of 589 nm lies above the direct gap, so the index there is the real part of a complex one, which we haven't tested and which can change fast with the wavelength. The mean index rises by 0.2158 from 656 to 486 nm, for an Abbe number of 11.4, which doesn't count, since the crystal absorbs at or near those wavelengths.", "Sunlight (AM1.5G) offers 21.1 mA/cm² above the band gap of 1.75 eV, of which a film 500 nm thick on a mirror, with no reflection at its front, absorbs 16.1 by direct transitions. With only the radiative loss of a perfect absorber with that gap, a film's efficiency would be 21.4%.", "Spin–orbit coupling, which is left out, narrows the band gap by 0.05 eV, but hardly changes the least direct one."]}, "run_times": {"this_property": ["HSE06 single point with band energies (16 atoms, 50 k-points, bands at 9 k-points): 64 s on 32 vCPUs (AMD EPYC).", "r²SCAN+rVV10 single point with independent-particle optics, 2 runs (16 atoms, 96 k-points): 29 s (1 k-point for the optics, 25 empty bands) and 7.0 min (73 empty bands) on 16 vCPUs (AMD EPYC).", "Together these used 2.6 vCPU-hours."]}}